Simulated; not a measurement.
{"formula": "Y2MgVO6", "space_group": "P2_1/c", "property": "electronic permittivity and Born charges", "method": {"name": "HSE06 perturbation theory, with the ions held, on the structure from r²SCAN+U (U = 1 eV on V), in its magnetic order and averaged over that order's domains", "program": "dft", "known_error": "In our tests of HSE06 on 15 magnetic insulators, beside four in which it gave no value or didn't finish, the electronic permittivity was typically 6% from the measured one, and no crystal's mean error was much over 10%, except in two compounds of Eu, whose values were 20 and 51% too high."}, "notes": ["The indices and the reflectance, at normal incidence, hold well below the gap and above the vibrations, and the polarisability is by Clausius and Mossotti's relation. A single permittivity is a mean over directions, and the single index and the reflectance follow from the mean electronic permittivity. The principal indices are listed lowest first, and the birefringence is their spread.", "Tensors have x along a and y in the plane of a and b, and a Born tensor is that of the atom at its site's listed position, with a row for each direction of the field. An element's sites are numbered in the structure's order.", "The structure's stability wasn't tested in HSE06.", "The remaining notes are on the crystal's structure and ground state.", "r²SCAN+U can choose the wrong magnetic order, or give one to a crystal that really has none.", "A U can give moments to a compound with one d electron that really has none, as it does the metal SrVO₃, and VO₂, whose ions really pair."], "caution": "Some of these results are doubtful; see the notes after them.", "structure": {"cell": {"a": 5.282, "b": 5.609, "c": 9.129, "beta": 124.96}, "sites": [["Y", "4e", 0.2265, 0.0688, 0.7482], ["Mg", "2a", 0, 0, 0], ["V", "2d", 0.5, 0, 0.5], ["O", "4e", 0.1455, 0.1906, 0.4463], ["O", "4e", 0.2529, 0.7036, 0.4398], ["O", "4e", 0.3708, 0.0366, 0.2623]], "relaxed_in": "r²SCAN+U (U = 1 eV on V)", "starting_structure": "a calculated one from the Alexandria database"}, "values": {"electronic_permittivity": 4.35, "refractive_index": 2.09, "principal_refractive_indices": [2.074, 2.077, 2.105], "birefringence": 0.031, "reflectance_below_the_gap": 0.124, "electronic_polarisability_Å3_per_formula_unit": 14.0, "electronic_permittivity_tensor": [[4.3, 0, 0.01], [0, 4.31, 0], [0.01, 0, 4.43]], "born_charges_e": [{"site": "Y", "mean": 3.82, "tensor": [[3.89, 0.2, 0.2], [0.16, 3.88, 0.11], [-0.14, 0.48, 3.69]]}, {"site": "Mg", "mean": 2.4, "tensor": [[2.27, 0.21, -0.29], [-0.12, 2.44, 0.01], [0.19, 0.12, 2.5]]}, {"site": "V", "mean": 4.84, "tensor": [[4.58, 0.07, -0.46], [0.32, 4.5, -0.29], [-0.07, -0.1, 5.44]]}, {"site": "O1", "mean": -2.41, "tensor": [[-2.76, 0.36, -0.08], [0.32, -2.28, 0.17], [-0.2, 0.11, -2.19]]}, {"site": "O2", "mean": -2.45, "tensor": [[-2.13, -0.35, -0.31], [-0.34, -3.05, -0.49], [-0.33, -0.47, -2.17]]}, {"site": "O3", "mean": -2.58, "tensor": [[-2.42, 0.24, 0.58], [0.28, -2.02, 0.28], [0.61, 0.31, -3.3]]}]}, "ground_state": {"method": "r²SCAN+U", "program": "dft", "energy_above_hull_meV_per_atom": 5, "magnetic_order": "antiferromagnetic"}, "notes_on_the_results": {"notes": ["Where the gap without exact exchange is narrow or closed, as it is here, HSE06's electronic permittivity can be far off."]}, "run_times": {"this_property": ["HSE06 single point (40 atoms, 16 k-points, spin-polarised): 28 min on 16 vCPUs (Intel Xeon).", "HSE06 DFPT permittivity and Born charges with their ground state (40 atoms, 16 k-points, further k-points of its own for the field's response, spin-polarised): 22 min on 32 vCPUs (Intel Xeon).", "Together these used 19 vCPU-hours."]}}